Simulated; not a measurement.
{"formula": "ZnS", "space_group": "P6_3mc", "property": "point defect", "of": {"defect": "interstitial H"}, "method": {"name": "r²SCAN supercell at one k-point, searched from several starting structures in PBEsol, corrected for its size, and set against HSE06's band edges", "program": "VASP 6.6.1, with our DFT code for the band edges and the permittivity, and pydefect 0.10.1 for the correction", "known_error": "Hydrogen's levels were 0.07 eV from measured ones on average in eight semiconductors, though in wide gaps it came out deep where a shallow state is also seen; formation energies were 0.5 eV off for Schottky and Frenkel pairs, nearly all in halides, and a like calculation of neutral oxygen vacancies was 0.8 eV off."}, "notes": ["Charges from +1 to −1 were calculated, in a supercell of 112 atoms whose images lie 10.1 Å apart. There, at one mean-value k-point, away from Γ, VASP relaxed 13 defect structures with PBEsol, and then, with r²SCAN, the best at each charge that the defect held. A relaxation stops, often at its first step in the second functional, once it is predicted to gain under 4 meV more in the first or 8 meV in the second, and that gain is counted. One that runs out of steps may have up to 50 meV left. The size correction (after Kumagai and Oba) uses a static permittivity of 8.5 to 8.6 by axis.", "H₂ is taken as no richer than at 1000 K and 1 bar, and all else is at 0 K. Steam and hydrogen's other gaseous compounds are counted only as solids at 0 K, so in a crystal that hydrogen reduces easily the true formation energy is higher.", "Only its likeliest places were calculated, so a lower one may have been missed. Only the nearest neighbours are listed, so longer bonds may be left out. HSE06 often makes so wide a gap too narrow, by a few tenths of an eV or, in the widest, by over 2 eV, so levels may lie further from one edge or both than is given, and one just inside the true gap may be missed. The edges' error also passes into the formation energies of charged states, and of those with a shallow or localised carrier.", "The remaining notes are on the crystal's structure and ground state.", "The gap in r²SCAN is typically 20 to 30% too narrow, by our tests."], "caution": "Some of these results are doubtful; see the notes after them.", "structure": {"cell": {"a": 3.81, "c": 24.913}, "sites": [["Zn", "2a", 0, 0, 0], ["Zn", "2b", "1/3", "2/3", 0.1249], ["Zn", "2b", "1/3", "2/3", 0.3751], ["Zn", "2b", "1/3", "2/3", 0.75], ["S", "2a", 0, 0, 0.0937], ["S", "2b", "1/3", "2/3", 0.2186], ["S", "2b", "1/3", "2/3", 0.4688], ["S", "2b", "1/3", "2/3", 0.8438]], "relaxed_in": "r²SCAN", "starting_structure": "a measured one from the Crystallography Open Database"}, "values": {"host_band_gap_eV": 3.39, "stable_charges": [1, -1], "transition_levels": [{"charges": "+1/-1", "above_valence_band_eV": 2.16, "below_conduction_band_eV": 1.23}], "formation_energy_with_fermi_level_at_valence_band_top_eV": {"+1": 0.41, "0": 2.99, "-1": 4.72}, "formation_energy_with_fermi_level_in_mid_gap_eV": 2.1, "growth_for_these_energies": {"favours_the_defect": "most", "chemical_potentials_from_elements_at_0_K_eV": {"H": -0.71}, "in_equilibrium_with": ["H₂ gas at 1000 K and 1 bar"]}, "capture_of_a_carrier": {"charge_before": -1, "captures": "hole", "zero_phonon_line_eV": 1.73, "relaxation_energy_eV": 0.75, "mean_phonon_energy_meV": 22, "huang_rhys_factor": 33.9, "classical_barrier_to_nonradiative_capture_eV": 0.32, "emission_peak_if_radiative_eV": 0.98, "emission_width_at_300_K_eV": 0.48}}, "ground_state": {"method": "r²SCAN", "program": "our DFT code", "energy_above_hull_meV_per_atom": 0, "magnetic_order": "none"}, "notes_on_the_results": {"notes": ["Aligned by the mean electrostatic potential, HSE06's valence-band top lies 0.46 eV below r²SCAN's, and its conduction-band bottom 0.20 eV above r²SCAN's, whose gap is 2.72 eV with the supercell's settings. Unless it is said below, a deep level stays put while those edges move, so its depth changes by that edge's shift.", "The level (+1/−1) takes more than one electron at once (negative U), and there the charge 0 lies 0.43 eV higher.", "At a charge of +1, it has 1 S at 1.35 Å, and one Zn atom has moved 0.7 Å away from it. At a charge of −1, it has 3 Zn at 1.87 to 1.92 Å.", "At a charge of −1 the defect can capture a hole from the valence-band top, which frees 1.73 eV. The atoms then move, by 5.6 amu^½ Å in mass-weighted distance, and give 0.75 eV to phonons, so the emission peaks at 0.98 eV. Of that relaxation, 0.05 eV is the correction for the cell's size, mostly for the ions' polarisation beyond it. The motion and its forces are only those within the cell. By the forces that set off that motion, the phonons' mean energy is 22 meV, and so the Huang–Rhys factor is 34. That makes the band 0.30 eV wide at half its height in the cold, and 0.48 eV at 300 K. The two states' parabolas cross 0.32 eV up, which is the classical barrier to capture without light. Any error in HSE06's gap passes into these energies. This capture is at the level (0/−1), 1.73 eV above the valence-band top and 1.66 eV below the conduction-band bottom. That isn't among the levels above, since the state at a charge of 0 misses being stable by 0.43 eV where it comes nearest. In that state, with one unpaired electron and 55% of the atoms' spin on one H, it has 3 Zn at 2.22 to 2.27 Å and 2 S at 2.68 Å. Stiff modes rule the phonons' mean energy, so the Huang–Rhys factor is a lower bound. In our tests in GaN, this method's emission peaks were 0.15 to 0.9 eV too low.", "Another form of this crystal is 1 meV per atom lower, so this one may be unstable to a distortion that this supercell can't hold."]}, "run_times": {"this_property": ["Our DFT code, r²SCAN single point (16 atoms, 36 k-points): 8 s on 4 vCPUs (Intel Xeon 6975P-C).", "Our DFT code, HSE06 single point (16 atoms, 36 k-points): 28 s on 16 vCPUs (AMD EPYC).", "Our DFT code, r²SCAN single point with band energies (16 atoms, 128 k-points, bands at 4 k-points): 19 s on 4 vCPUs (Intel Xeon 6975P-C).", "Our DFT code, r²SCAN DFPT Γ-point phonons, permittivity and Born charges with their ground state (16 atoms, 98 k-points, further k-points of its own for the field's response): 97 s on 16 vCPUs (AMD EPYC).", "pydefect, finite-size charge corrections, 14 runs: 2 to 3 s each on 4 vCPUs (AMD EPYC), summing to 40 s.", "Its runs, timed or not, include those on the perfect crystal, and any on an element, but not those behind its hull of competing phases."]}}